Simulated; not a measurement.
{"formula": "Eu(BH4)2", "space_group": "Pbcn", "property": "orbital make-up of the electronic states", "method": {"name": "r²SCAN, with Löwdin's projections of the states", "program": "our DFT code", "known_error": "In our tests on 61 crystals, our DFT code and VASP agreed within 0.05 eV on a centre and 1 point on a share nine times in ten, but another choice of orbitals often changes a share by 10 to 60% of itself, and typically moves a centre by 0.1 eV, or by 0.3 for an early metal's d and 0.7 for a metal's p."}, "notes": ["Our DFT code projects the states on free atoms' orbitals, made orthogonal by Löwdin's method, and our own script averages over energy, so counts and shares are approximate.", "A shell's centre is the mean energy of the middle 80% of its filled states, over all its element's atoms, and its marks are the means around their 10% and 90% points. Its count includes its share of the bonds, so a formally empty shell has one too.", "Energies are from the valence-band top, and states are counted down to −12 eV, or −17 for Eu 5d and B 2p. A shell may have gaps between its marks, so its centre is a mean and needn't be a level. Weight in a distant band can pull a mark far out, and the centre too.", "The shares of the highest filled and the lowest empty state are means over any states that are degenerate with them. Those within 0.3 eV can differ, since a flatter band nearby can outweigh that state.", "The rest of the states lies in shells that aren't named, such as most elements' outer s, or in no orbital, as between the atoms. Most metals' empty p shells aren't projected on, so their neighbours' counts and shares take in part of that weight.", "The d shell of Eu is wide enough to take in part of the neighbours' states, so its weight in the filled states can be too high.", "These states are calculated without spin–orbit coupling, which would split Eu 4f.", "The remaining notes are on the crystal's structure and ground state.", "r²SCAN can make the volume of a compound of divalent Eu 5% too small.", "r²SCAN puts europium's filled 4f states too high, so the real gap may be much wider than r²SCAN's.", "r²SCAN can choose the wrong magnetic order, or give one to a crystal that really has none."], "caution": "The crystal's structure or ground state is in some doubt; see the notes after the results.", "structure": {"cell": {"a": 6.654, "b": 8.569, "c": 7.368}, "sites": [["Eu", "4c", 0, 0.1362, 0.25], ["B", "8d", 0.2546, 0.4009, 0.0938], ["H", "8d", 0.1662, 0.319, 0.985], ["H", "8d", 0.2843, -0.0372, 0.5622], ["H", "8d", 0.2094, 0.3734, 0.2509], ["H", "8d", 0.0637, 0.1228, 0.5838]], "relaxed_in": "r²SCAN", "starting_structure": "a calculated one from the Materials Project"}, "values": {"filled_shells": {"Eu 5d": {"electrons_per_atom": 0.9, "centre_eV": -6.72, "lower_mark_eV": -10.6, "upper_mark_eV": -4.8}, "Eu 4f": {"electrons_per_atom": 7.0, "centre_eV": -0.14, "lower_mark_eV": -0.2, "upper_mark_eV": -0.1}, "B 2p": {"electrons_per_atom": 2.7, "centre_eV": -5.29, "lower_mark_eV": -6.3, "upper_mark_eV": -4.6}, "H 1s": {"electrons_per_atom": 0.9, "centre_eV": -6.47, "lower_mark_eV": -10.7, "upper_mark_eV": -4.7}}, "shares_within_0.3_eV_of_the_valence_band_top_percent": {"Eu 4f": 99}, "shares_within_0.3_eV_of_the_conduction_band_bottom_percent": {"Eu 5d": 74, "B 2p": 14, "H 1s": 4, "Eu 4f": 1, "the rest": 7}, "shares_of_the_highest_filled_state_percent": {"Eu 4f": 96, "H 1s": 2, "B 2p": 2}, "shares_of_the_lowest_empty_state_percent": {"Eu 5d": 67, "B 2p": 17, "H 1s": 3, "Eu 4f": 1, "the rest": 12}, "other_spins_edge_below_the_valence_band_top_eV": 4.27, "other_spins_edge_above_the_conduction_band_bottom_eV": 0.57, "top_and_bottom_have_opposite_spins": false}, "ground_state": {"method": "r²SCAN", "program": "our DFT code", "energy_above_hull_meV_per_atom": 6, "magnetic_order": "ferromagnetic"}, "notes_on_the_results": {"notes": ["The remaining notes are on the crystal's structure and ground state.", "The crystal lies 6 meV per atom above another structure of this formula, one built by analogy with a form of CaB₂H₈, in space group C2/c."]}, "run_times": {"this_property": ["Our DFT code, r²SCAN single point with density of states (44 atoms, 48 k-points, 504-point k-mesh for the density of states, spin-polarised): 85 s on 16 vCPUs (AMD EPYC)."]}}